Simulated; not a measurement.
{"film": "amorphous In–Ga–Zn oxide (In:Ga:Zn = 5:1:6)", "defect": "an oxygen vacancy", "method": "Plane-wave PAW DFT in VASP 6.6.1, with the potentials In_d, Ga_d_GW, Zn, O and H, at 450 eV, in a periodic amorphous cell of about 72 metal atoms, made self-consistent at the one k-point (¼, ¼, ¼). Each run begins with a rough one in PBEsol, which in a charged cell gives a BRMIX warning, as it starts from neutral atoms. Every run is a single point at a structure that r²SCAN relaxed in our DFT code, in a cell that a learned potential had quenched. A defect's structure is a minimum from a search about one site. It needn't be the lowest there, nor its charge the stable one. The cell has one defect for about 100 O, and a uniform background cancels any charge. Its O are matched to the perfect film's by the least movement, which also names any vacant site, and a distance from the defect is from the nearest of that site and its H. r²SCAN and LAK are meta-GGAs, and HSE06 is a screened hybrid. A hyperfine coupling, as ESR or ENDOR sees it, is between the cell's one unpaired electron and a nucleus, with the atoms at rest, scalar relativity and no spin–orbit coupling. It has an isotropic (Fermi contact) part and a dipolar one, and its principal values include both. The core's polarisation is included for O, and left out for the metals. The nuclear g-factors are 5.586 for ¹H, −0.758 for ¹⁷O, 1.231 for ¹¹⁵In, 1.344 for ⁶⁹Ga and 0.350 for ⁶⁷Zn, from PySCF's table. An atom's spin is that within its own sphere, so the atoms' spins add up to less than one, and H's small sphere holds only about 37% of a neutral H atom's. The spread is the share of the atoms over which the spin lies, by the participation ratio of their spins' sizes. The pattern's standard deviation is that in field of all the ESR lines together, resolved splittings included, from the couplings of all the cell's In, Ga and H, taken as those isotopes, over all directions, at a g of 2 and in a much greater field. It isn't one line's width, and where one nucleus gives most of it, ESR may see separate lines. In, Ga and Zn count as bonded to O within 2.65, 2.35 and 2.5 Å, and to H within 2.45, 2.2 and 2.25, and H to O within 1.3.", "film's_making": "The film is modelled by 7 cubic, periodic and stoichiometric cells of 162 atoms, with no surface and no hydrogen of their own. A learned potential cooled each from a melt, at 10 K/ps from 1,900 to 700 K, at no pressure. 1 more of this film's cells was dropped for beginning to crystallise. r²SCAN relaxed the cells to zero pressure, though a cube keeps a shear stress of about 1 GPa, and aged them: it put a vacancy (neutral, and +2) or a proton at each O, or a hydride beside each metal atom, relaxed, undid that and relaxed again, and kept any form that was over 0.04 eV lower with no O–O or metal–metal bond. A wider search can still find lower ones. A sputtered or ALD film isn't made so, and its structure may differ.", "known_errors": "Such a form is almost never the stable one, and many sites have none. Of about 2,100, 99% lay over the mean of the two neighbouring charges in HSE06, and a neutral H atom by 1.7 to 3.2 eV. In eight small radicals in r²SCAN, each element's largest principal values were on average within 3% of those of PySCF with all electrons. In another, whose spin lies in a p orbital of O, r²SCAN's isotropic part there was 50% too large, and HSE06's 4%. At a Zn with spin in its d shell, the core's term that is left out can exceed the isotropic coupling. In six defects' cells in r²SCAN, four k-points moved the largest isotropic coupling by at most 3%, though in three the gap closed, so a larger cell, which wasn't tried, might not hold the electron so. LAK's and HSE06's values are at r²SCAN's structure, and would differ at their own. No second code has repeated a film.", "lab_check": "Against the largest principal values at ten nuclei, of interstitial Zn in ZnSe, H in CaF₂, muonium in MgO and the radicals ZnH, GaO and InO, HSE06's median miss was 5%, with eight within 30%, which passes our bars of 15% and three quarters. r²SCAN's was 5%, and LAK's 6%. But the only Ga and In among them, in GaO and InO, were 46 and 68% too small in HSE06, 30 and 44% in r²SCAN, and 10 and 12% in LAK. We found no measured coupling of a vacancy, or in a film.", "series": "Hyperfine couplings: oxygen vacancies in amorphous In–Ga–Zn oxide (In:Ga:Zn = 5:1:6)", "cell": {"name": "cell 2, site 109", "atoms_with_no_defect": "In30 Ga6 Zn36 O90", "side_Å": 12.76, "film's_density_g/cm³": 6.14}, "charge": "+1", "metals_about_the_vacant_site_in_the_perfect_film": "InGaZn2", "atoms_within_4_Å_of_the_defect_or_described_below,_by_their_numbers_in_this_cell,_xyz_in_Å": "the vacant site: 0.00 0.00 0.00; Ga 31: -0.73 1.41 0.22; O 139: -1.61 0.24 1.27; In 29: 2.08 0.44 0.03; Zn 68: 0.14 -0.65 2.09; O 109: -1.30 1.44 -1.55; O 115: 2.05 -1.16 1.54; Zn 42: -1.51 -0.36 -2.41; O 116: 1.75 1.38 -1.90; Zn 46: -0.78 -2.83 -0.12; O 74: -0.45 -2.45 1.70; O 89: -1.16 -2.22 -1.86; O 120: 2.77 -1.13 -1.31; O 130: 1.97 2.16 1.58; O 151: -0.92 3.09 0.87; Zn 52: 0.25 2.53 -2.36; Zn 36: 2.01 -0.30 -3.00; O 141: 0.24 -0.71 -3.63; O 110: 0.52 0.39 3.74; Zn 67: -3.57 0.94 1.33; O 138: 1.01 -3.79 -0.12; In 16: 1.42 2.33 3.76", "about_this_form": ["In r²SCAN this form's highest filled level lies over the conduction edge or within 0.6 eV of it, so in a larger cell the band may take its electrons."], "electrons": "one more than O²⁻, OH⁻, H⁻ and H₂ need", "spin's_spread": {"r²SCAN": 0.068, "LAK": 0.062, "HSE06": 0.057}, "atom_with_the_most_spin_in_its_sphere": {"r²SCAN": "Ga 31", "LAK": "Ga 31", "HSE06": "Ga 31"}, "nuclei,_which_are_any_H_and_the_atoms_with_the_most_spin_or_contact_density": [{"nucleus": "⁶⁹Ga of atom 31", "neighbours": "O at 1.80, 1.82 and 1.86 Å; nearest metal Zn at 2.91 Å", "from_the_defect_Å": 1.6, "in_the_perfect_film": "O at 1.79, 1.84, 1.85 and 1.90 Å; nearest metal Zn at 2.79 Å", "moved_from_there_Å": 0.45, "spin_in_s,_p_and_d": {"r²SCAN": "0.039 0.068 0.014", "LAK": "0.041 0.071 0.013", "HSE06": "0.041 0.073 0.015"}, "isotropic_coupling_MHz": {"r²SCAN": 731, "LAK": 767, "HSE06": 751}, "principal_values_MHz": {"r²SCAN": [681, 682, 830], "LAK": [711, 712, 879], "HSE06": [698, 699, 856]}}, {"nucleus": "¹¹⁵In of atom 29", "neighbours": "O at 2.16, 2.17, 2.18, 2.20 and 2.31 Å; nearest metal Ga at 2.97 Å", "from_the_defect_Å": 2.13, "in_the_perfect_film": "O at 2.11, 2.15, 2.16, 2.17, 2.25 and 2.29 Å; nearest metal Zn at 2.95 Å", "moved_from_there_Å": 0.1, "spin_in_s,_p_and_d": {"r²SCAN": "0.044 0.040 0.013", "LAK": "0.045 0.046 0.011", "HSE06": "0.054 0.043 0.013"}, "isotropic_coupling_MHz": {"r²SCAN": 1324, "LAK": 1269, "HSE06": 1481}, "principal_values_MHz": {"r²SCAN": [1272, 1274, 1427], "LAK": [1212, 1212, 1384], "HSE06": [1423, 1423, 1597]}}, {"nucleus": "¹⁷O of atom 139", "neighbours_(and_how_many_O_each_metal_has)": "Ga at 1.80 Å (3 O), Zn at 2.08 Å (5 O), Zn at 2.13 Å (4 O)", "from_the_defect_Å": 2.07, "in_the_perfect_film": "Ga at 1.79 Å (4 O), Zn at 1.97 Å (4 O), In at 2.11 Å (5 O)", "moved_from_there_Å": 1.24, "spin_in_s,_p_and_d": {"r²SCAN": "0.005 0.081 0.000", "LAK": "0.005 0.088 0.000", "HSE06": "0.005 0.083 0.000"}, "isotropic_coupling_MHz": {"r²SCAN": -44.3, "LAK": -47.8, "HSE06": -42.4}, "principal_values_MHz": {"r²SCAN": [-28.3, -28.5, -76.0], "LAK": [-31.9, -32.4, -79.1], "HSE06": [-25.6, -26.2, -75.5]}}, {"nucleus": "¹⁷O of atom 116", "neighbours_(and_how_many_O_each_metal_has)": "Zn at 1.95 Å (4 O), Zn at 1.98 Å (5 O), Zn at 2.03 Å (4 O), In at 2.17 Å (5 O)", "from_the_defect_Å": 2.93, "in_the_perfect_film": "Zn at 1.96 Å (5 O), Zn at 1.98 Å (4 O), Zn at 2.01 Å (5 O), In at 2.17 Å (6 O)", "moved_from_there_Å": 0.11, "spin_in_s,_p_and_d": {"r²SCAN": "0.006 0.069 0.000", "LAK": "0.006 0.071 0.000", "HSE06": "0.007 0.069 0.000"}, "isotropic_coupling_MHz": {"r²SCAN": -53.0, "LAK": -55.2, "HSE06": -55.3}, "principal_values_MHz": {"r²SCAN": [-39.6, -39.8, -79.6], "LAK": [-42.3, -42.7, -80.8], "HSE06": [-41.3, -41.6, -83.0]}}, {"nucleus": "⁶⁷Zn of atom 67", "neighbours": "O at 1.98, 2.03, 2.08, 2.15 and 2.49 Å; nearest metal Zn at 2.91 Å", "from_the_defect_Å": 3.92, "in_the_perfect_film": "O at 1.96, 1.97, 2.00 and 2.02 Å; nearest metal Zn at 2.89 Å", "moved_from_there_Å": 0.56, "spin_in_s,_p_and_d": {"r²SCAN": "0.004 0.003 0.003", "LAK": "0.003 0.003 0.003", "HSE06": "0.003 0.003 0.002"}, "isotropic_coupling_MHz": {"r²SCAN": 16.0, "LAK": 14.9, "HSE06": 14.3}, "principal_values_MHz": {"r²SCAN": [14.7, 15.4, 17.8], "LAK": [13.6, 14.2, 16.7], "HSE06": [13.2, 13.7, 15.9]}}, {"nucleus": "¹¹⁵In of atom 16", "neighbours": "O at 2.14, 2.14, 2.16, 2.25 and 2.31 Å; nearest metal In at 3.29 Å", "from_the_defect_Å": 4.64, "in_the_perfect_film": "O at 2.13, 2.14, 2.17, 2.19 and 2.54 Å; nearest metal In at 3.28 Å", "moved_from_there_Å": 0.19, "spin_in_s,_p_and_d": {"r²SCAN": "0.002 0.000 0.000", "LAK": "0.001 0.000 0.000", "HSE06": "0.001 0.000 0.000"}, "isotropic_coupling_MHz": {"r²SCAN": 47.5, "LAK": 28.9, "HSE06": 40.1}, "principal_values_MHz": {"r²SCAN": [46.4, 46.8, 49.3], "LAK": [27.9, 28.2, 30.7], "HSE06": [39.0, 39.2, 42.2]}}], "ESR_pattern's_standard_deviation_mT": {"whole": {"r²SCAN": 139.5, "LAK": 134.2, "HSE06": 155.3}, "without_the_nucleus_that_adds_most": {"r²SCAN": 30.9, "LAK": 31.5, "HSE06": 31.1}}, "run_times": ["r²SCAN single point with spin, and hyperfine couplings, in VASP (161 atoms): 2,225 s on 16 vCPUs (AMD EPYC).", "LAK single point with spin, and hyperfine couplings, in VASP (161 atoms): 1,666 s on 16 vCPUs (Intel Xeon).", "HSE06 single point with spin, and hyperfine couplings, in VASP (161 atoms): 2,954 s on 32 vCPUs (AMD EPYC)."]}